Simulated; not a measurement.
{"formula": "Cs2NaC6N9", "space_group": "P6_3/m", "property": "Bader charges", "method": {"name": "r²SCAN, with Bader's analysis of the density", "program": "our DFT code", "known_error": "In our tests on over 100 crystals, our DFT code's and VASP's mean charges of an element differed by 0.01 e in the median, and by about 0.3 e at most, in perchlorates, where our DFT code's match a calculation with all the electrons."}, "notes": ["Sites are numbered by element in the order of the structure's list, and are given only where an element's atoms differ by 0.05 e or more.", "A Bader charge is not an oxidation state: in a salt it's usually smaller, and in an alloy it also counts how the atoms share the space.", "Our own script averages the atoms' charges, and gives any maximum of the density on a bond between two like atoms of a non-metal or metalloid to those atoms.", "The remaining notes are on the crystal's structure and ground state.", "The gap in r²SCAN is typically 20 to 30% too narrow, by our tests."], "structure": {"cell": {"a": 7.01, "c": 14.721}, "sites": [["Cs", "4f", "1/3", "2/3", 0.0716], ["Na", "2b", 0, 0, 0], ["C", "12i", 0.1442, 0.3403, 0.6726], ["N", "6h", 0.357, 0.2907, 0.25], ["N", "12i", 0.13, 0.8025, 0.5984]], "relaxed_in": "r²SCAN", "starting_structure": "a calculated one from the Materials Project"}, "values": {"mean_charges_e": {"Cs": 0.91, "Na": 0.89, "C": 1.74, "N": -1.46}, "charges_of_unlike_sites_e": {"N1": -1.53, "N2": -1.43}, "mean_basin_volumes_Å3": {"Cs": 37.2, "Na": 8.5, "C": 7.4, "N": 20.3}}, "ground_state": {"method": "r²SCAN", "program": "our DFT code", "energy_above_hull_meV_per_atom": 118, "magnetic_order": "none"}, "run_times": {"this_property": ["Our DFT code, r²SCAN single point with Bader charges (36 atoms, 81 k-points): 16 s on 16 vCPUs (AMD EPYC)."]}}